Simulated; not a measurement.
{"formula": "TmAu2", "space_group": "I4/mmm", "property": "relaxed structure and ground state", "method": {"name": "r²SCAN+rVV10", "program": "our DFT code", "spin_orbit_shift_from": {"band gap": "r²SCAN+SOC in VASP"}, "in_general": "The crystal is relaxed with density functional theory in our DFT code, a plane-wave PAW code, using r²SCAN+rVV10, with spin. That is r²SCAN, a meta-GGA functional, with the nonlocal rVV10 term for dispersion forces. DFT starts from a learned potential's guess (PET-MAD or PET-OMat) where that lies near the starting structure, and from the starting structure too where the guess goes far. A few collinear magnetic orders are tried wherever a moment survives, and the relaxation keeps the starting symmetry unless such an order lowers it. All this is at 0 K, for perfectly ordered crystals, without zero-point energy, spin–orbit coupling or a Hubbard U.", "caveats": ["Holding 4f in the core leaves false steps in formation energy. Beyond La's own error against measurement, our sesquioxides in plain r²SCAN are bound too weakly by 0.4 eV for each Pr, 0.25 for Nd and 0.1 for Sm, and too strongly by up to 0.1 for Tb to Er and 0.2 for Tm.", "The steps are smaller in alloys. The energy above competing phases mostly cancels these steps. A frozen 4f shell overstates the lanthanides' contraction. In our r²SCAN tests against measured cells, insulators' volumes were typically 2% too large with Pr or Nd and 1 to 2% too small with Dy to Tm, against 0.5% too large with Y, La or Lu.", "Our PAW files hold the 4f electrons of Tm in the core, as those of a trivalent ion, so its 4f moments and levels are left out unless a method treats that shell by name."]}, "notes": ["Tm is calculated as trivalent, with its 4f electrons held in the core, so their moment and levels are left out. Its PAW file is pslibrary's, regenerated by Quantum ESPRESSO 7.5's atomic code with an added f projector that was set by agreement with VASP.", "Holding 4f in the core leaves false steps in formation energy. Beyond La's own error against measurement, our sesquioxides in plain r²SCAN are bound too weakly by 0.4 eV for each Pr, 0.25 for Nd and 0.1 for Sm, and too strongly by up to 0.1 for Tb to Er and 0.2 for Tm. Gd's and Lu's, with 4f in the valence, are 0.15 and 0.2 too weak on that scale. The steps are smaller in alloys. The energy above competing phases mostly cancels these steps. A frozen 4f shell overstates the lanthanides' contraction. In our r²SCAN tests against measured cells, insulators' volumes were typically 2% too large with Pr or Nd and 1 to 2% too small with Dy to Tm, against 0.5% too large with Y, La or Lu."], "structure": {"cell": {"a": 3.645, "c": 8.877}, "sites": [["Tm", "2a", 0, 0, 0], ["Au", "4e", 0, 0, 0.3353]], "relaxed_in": "r²SCAN+rVV10", "starting_structure": "a measured one from the Crystallography Open Database", "before_relaxation": {"space_group": "I4/mmm", "cell": {"a": 3.644, "c": 8.896}, "sites": [["Tm", "2a", 0, 0, 0], ["Au", "4e", 0, 0, 0.333]]}}, "values": {"volume_Å3_per_atom": 19.65, "density_g_per_cm3": 15.85, "band_gap_eV": 0.0, "band_gap_with_spin_orbit_eV": 0.0, "magnetic_order_without_4f_moments": "none"}, "measured": ["Measured at an unlisted temperature: a = 3.644 Å and c = 8.896 Å (Atoji, The Journal of Chemical Physics, 1970; COD 1510472). The relaxed volume is 0.2% smaller. In the measured cell, the relaxed fractional coordinates put every atom within 0.02 Å of its measured place."], "notes_on_the_results": {"notes": ["Relaxed TmAu₂: space group I4/mmm, 3 atoms in the primitive cell, 19.65 Å³ per atom, 15.85 g/cm³", "Neighbours: Tm has 10 Au (8 at 2.96 and 2 at 2.98 Å) and 4 Tm at 3.64 Å. Au has 5 Au (1 at 2.92 and 4 at 2.99 Å) and 5 Tm (4 at 2.96 and 1 at 2.98 Å).", "Formation energy: −0.976 eV per atom, from hcp Tm (space group P6_3/mmc) and fcc Au (space group Fm-3m).", "Magnetism: no moments. No lower state came from starting with parallel spins. Tm's 4f moment is left out, since its 4f electrons are held in the core.", "Band gap (r²SCAN+rVV10): none, so it is a metal. The density of states at the Fermi level, averaged over about 0.1 eV, is 0.31 per eV per atom.", "In VASP's r²SCAN it is a metal with spin–orbit coupling and without it. The coupling raises the density of states at the Fermi level by 0.01 per eV per atom, which would take the value in our DFT code's r²SCAN+rVV10 to 0.32.", "In VASP's r²SCAN the coupling raises the formation energy by 0.003 eV per atom, which would take the value in our DFT code's r²SCAN+rVV10 to −0.973."]}, "run_times": {"this_calculation": ["Our DFT code, r²SCAN+rVV10 single point, 4 runs (3 atoms): from 4 s (147 k-points, spin-polarised) to 7 s (512 k-points, light settings) on 4 vCPUs, summing to 21 s.", "Our DFT code, r²SCAN+rVV10 relaxation (3 atoms, 600 k-points, 5 steps): 9 s on 4 vCPUs (AMD EPYC).", "Our DFT code, r²SCAN+rVV10 relaxation (3 atoms, 3,888 k-points, 4 steps): 7 s on 16 vCPUs (AMD EPYC).", "Our DFT code, r²SCAN+rVV10 single point with band energies (3 atoms, 864 k-points, bands at 336 k-points): 25 s on 4 vCPUs (Intel Xeon)."]}}